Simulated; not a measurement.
{"formula": "Ti7SiN8", "space_group": "Fm-3m", "property": "surface energy and work function", "of": {"face": "(3 1 1)", "terminations": ["2 N (out of 3 N), with 4 Ti at 0.68 Å beneath it as cut", "N, with N (out of 3 N) at 0.14 Å and Ti3Si at 0.78 Å beneath it as cut"]}, "method": {"name": "r²SCAN on a slab", "program": "dft", "known_error": "In our r²SCAN tests, work functions were 0.2 eV too low on average and up to 0.7 (37 faces of 16 crystals), and five elements' mean surface energies within 21% of measurement; compounds' are untested."}, "notes": ["The surface stress is rough: in our test on one face of a metal, it went from 0.8 to 1.9 N/m with the mesh and the thickness.", "The cut isn't flat, but goes round some atoms.", "The slab's two sides differ, so its energy and stress are their means, and any pair of numbers is in the order of the terminations.", "The slab is bare and stoichiometric. A learned potential (PET-OMat) chose its cut and starting positions, from which r²SCAN relaxed it, with its middle held. A reconstruction may have been missed, and no other thickness was tried."], "caution": "Some of these results are doubtful; see the notes after them.", "structure": {"cell": {"a": 8.403}, "sites": [["Ti", "4a", 0, 0, 0], ["Ti", "24d", 0, 0.25, 0.25], ["Si", "4b", 0.5, 0.5, 0.5], ["N", "8c", 0.25, 0.25, 0.25], ["N", "24e", 0.2688, 0, 0]], "relaxed_in": "r²SCAN", "starting_structure": "an ordered model of a disordered alloy, made by putting other elements into a structure from the Materials Project or the Crystallography Open Database and relaxing it with the learned potential PET-OMat", "slab": {"atoms": 80, "thickness_A": 12.7, "surface_cell": {"a": 5.94, "b": 10.29, "gamma": 106.8}}}, "values": {"mean_surface_energy_J_per_m2": 2.06, "work_function_eV": [3.69, 3.84], "mean_tensile_surface_stress_averaged_over_directions_N_per_m": -0.2, "outer_atoms_move_out_from_slab_middle_A": [{"N": -0.23}, {"N": -0.38}]}, "ground_state": {"method": "r²SCAN", "program": "dft", "energy_above_hull_meV_per_atom": 175, "magnetic_order": "none"}, "notes_on_the_results": {"notes": ["Relaxing moves Si atoms by up to 1.0 Å, so the values are of a face that has rearranged, and may no longer end as it was cut.", "The cut breaks 35.9 Ti–Ti (2.97 Å), 27.3 Ti–N (2.10 to 2.26 Å), 12.0 Ti–Si (2.97 Å) and 6.8 Si–N (1.94 Å) bonds per nm², for the two new faces together.", "Another cut of this face gives 2.32 J/m², as the mean of its two sides."]}, "run_times": {"this_property": ["The learned potential PET-OMat, first guess at the structure, which DFT may not use (16 atoms): 8 s on 4 vCPUs (Intel Xeon).", "The learned potential PET-OMat, screening and relaxations of candidate slabs, 3 runs (at most 112 atoms): from 47 s (1 face) to 1.8 min (7 faces) on 16 vCPUs, summing to 3.6 min.", "r²SCAN relaxation in a fixed cell, 5 runs (cell with vacuum): from 24 s (48 atoms, 49 k-points, 5 steps) to 4.9 min (80 atoms, 28 k-points, 8 steps) on 16 vCPUs (AMD EPYC), summing to 11 min.", "r²SCAN single point, 6 runs: from 20 s (16 atoms, 1,600 k-points) to 4.0 min (80 atoms, 60 k-points, cell with vacuum) on 16 vCPUs (AMD EPYC), summing to 10 min.", "r²SCAN single point, 2 runs (16 atoms): 58 s (1,400 k-points) and 1.9 min (1,560 k-points) on 4 vCPUs (AMD EPYC).", "Together these used 6.8 vCPU-hours.", "These runs were for 5 cuts of its faces together."]}}